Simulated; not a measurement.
{"formula": "NaSCN", "space_group": "Pnma", "property": "electric field gradients and quadrupole couplings", "method": {"name": "r²SCAN", "program": "dft", "known_error": "In our tests on 74 crystals, 83 quadrupole couplings of various elements lay typically 10% from the measured ones, and within 25% four times in five, though small ones can be far off."}, "notes": ["The gradients are for atoms at rest. Vzz is the tensor's principal value of largest size. A coupling is the size of eQVzz/h, for the isotope's tabulated quadrupole moment Q (Stone, IAEA, INDC(NDS)-0833, 2021).", "The remaining notes are on the crystal's structure and ground state.", "The gap in r²SCAN is typically 20 to 30% too narrow, by our tests."], "caution": "The crystal's structure or ground state is in some doubt; see the notes after the results.", "values": {"sites": {"Na": {"Vzz_1e21_V_per_m2": 0.42, "asymmetry": 0.76, "Vzz_axis": "at 78° to its shortest bond (to N)", "isotope": "23Na", "quadrupole_coupling_size_MHz": 1.05, "highest_NQR_line_MHz": 0.574}, "C": {"Vzz_1e21_V_per_m2": -3.65, "asymmetry": 0.05}, "N": {"Vzz_1e21_V_per_m2": -4.07, "asymmetry": 0.05, "isotope": "14N", "quadrupole_coupling_size_MHz": 2.01, "highest_NQR_line_MHz": 1.54}, "S": {"Vzz_1e21_V_per_m2": 22.0, "asymmetry": 0.04, "isotope": "33S", "quadrupole_coupling_size_MHz": 36.9, "highest_NQR_line_MHz": 18.5}}}, "structure": {"cell": {"a": 13.343, "b": 4.019, "c": 5.614}, "sites": [["Na", "4c", 0.1047, 0.25, 0.0597], ["C", "4c", 0.3844, 0.25, 0.1244], ["N", "4c", 0.4338, 0.25, 0.2985], ["S", "4c", 0.3145, 0.25, 0.8867]], "relaxed_in": "r²SCAN", "starting_structure": "a measured one from the Crystallography Open Database"}, "ground_state": {"method": "r²SCAN", "program": "dft", "energy_above_hull_meV_per_atom": 60, "magnetic_order": "none"}, "notes_on_the_results": {"notes": ["The remaining notes are on the crystal's structure and ground state.", "Learned potentials relaxed some other structures of this formula and put them higher, and DFT didn't calculate them, so one may still be lower."]}, "run_times": {"this_property": ["r²SCAN single point with electric field gradients (16 atoms, 140 k-points): 11 s on 4 vCPUs (AMD EPYC)."]}}